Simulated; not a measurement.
{"series": "Ta on Zn in Zn₂SnO₄", "what_changes": "the dopant's concentration, and with it the shape of its ordered array", "about": "These values are gathered from the members' own records, and the series may have further members that aren't given here. A pair of members is compared in the methods that have both. The methods disagree on it if two put it in opposite orders, each by more than any stated margin, and it's otherwise too close to tell if one is within that margin. Signs are counted likewise. A percentage is null where the mean size is within the margin. Agreement between methods doesn't show that they're right.", "quantities": [{"quantity": "free electrons for each dopant, with holes negative", "methods_and_checks": ["Plane-wave PAW calculations in VASP 6.6.1 (our patched build) of ordered supercells with the undoped lattice, on r²SCAN's structures (with rVV10 in a layered host), with no spin–orbit coupling. Our own script unfolds their bands onto the host's."], "members": [{"member": "3.12% of the Zn sites (7.7×10²⁰ cm⁻³)", "note": "It takes the site Zn 4a, beside 6 O. It lowers its site's symmetry to the point group 1. Another site or form lies close, and the other methods might prefer it. In TASK its free carriers couldn't be counted reliably. In r²SCAN and LAK its effect on the Fermi level is uncertain. In TASK a band edge isn't well defined.", "r²SCAN": 1.0, "LAK": 1.0}, {"member": "6.25% of the Zn sites (1.5×10²¹ cm⁻³)", "note": "It takes the site Zn 4a, beside 6 O. It lowers its site's symmetry to the point group 1. In HSE06, r²SCAN, TASK and LAK it has a moment. In r²SCAN, TASK and LAK its carriers are neither clearly free nor clearly bound. In HSE06, r²SCAN, TASK and LAK a band edge isn't well defined.", "HSE06": 0.0}, {"member": "12.5% of the Zn sites (3.1×10²¹ cm⁻³)", "note": "It takes the site Zn 4a, beside 6 O. It lowers its site's symmetry to the point group 1. In HSE06, r²SCAN, TASK and LAK it has a moment. In r²SCAN, TASK and LAK its carriers are neither clearly free nor clearly bound. In HSE06, r²SCAN, TASK and LAK a band edge isn't well defined.", "HSE06": 0.0}]}, {"quantity": "the gap between the cell's own filled and empty bands, at the undoped lattice, in eV", "methods_and_checks": ["Plane-wave PAW calculations in VASP 6.6.1 (our patched build) of ordered supercells with the undoped lattice, on r²SCAN's structures (with rVV10 in a layered host), with no spin–orbit coupling. Our own script unfolds their bands onto the host's. It's over the k-points that were run, and counts the dopant's own bands. It's negative where they overlap, and isn't given where the carriers are clearly free or a band is partly filled."], "members": [{"member": "3.12% of the Zn sites (7.7×10²⁰ cm⁻³)", "note": "It takes the site Zn 4a, beside 6 O. It lowers its site's symmetry to the point group 1. Another site or form lies close, and the other methods might prefer it. In TASK its free carriers couldn't be counted reliably. In r²SCAN and LAK its effect on the Fermi level is uncertain. In TASK a band edge isn't well defined."}, {"member": "6.25% of the Zn sites (1.5×10²¹ cm⁻³)", "note": "It takes the site Zn 4a, beside 6 O. It lowers its site's symmetry to the point group 1. In HSE06, r²SCAN, TASK and LAK it has a moment. In r²SCAN, TASK and LAK its carriers are neither clearly free nor clearly bound. In HSE06, r²SCAN, TASK and LAK a band edge isn't well defined.", "HSE06": 0.234, "TASK": 0.045}, {"member": "12.5% of the Zn sites (3.1×10²¹ cm⁻³)", "note": "It takes the site Zn 4a, beside 6 O. It lowers its site's symmetry to the point group 1. In HSE06, r²SCAN, TASK and LAK it has a moment. In r²SCAN, TASK and LAK its carriers are neither clearly free nor clearly bound. In HSE06, r²SCAN, TASK and LAK a band edge isn't well defined.", "HSE06": 0.433, "TASK": 0.15, "LAK": -0.02}], "agreement": {"margin": 0.01, "all methods": {"on_each_member's_sign": {"agree": 1, "disagree": 1}, "on_each_pair's_order": {"agree": 1, "disagree": 0}}, "TASK against HSE06": {"on_each_member's_sign": {"agree": 2, "disagree": 0}, "on_each_pair's_order": {"agree": 1, "disagree": 0}, "mean_difference": -0.236, "mean_absolute_difference_as_percent_of_the_mean_size": 70.8, "mean_absolute_difference_in_changes_between_members_as_percent_of_their_mean_size": 47.2}}}, {"quantity": "the lattice's mean linear strain over the dopants' density, in Å³", "methods_and_checks": [{"for": ["3.12% of the Zn sites (7.7×10²⁰ cm⁻³)"], "about": "r²SCAN in VASP 6.6.1 (our patched build): the stress of an ordered supercell, relaxed at the undoped lattice, over the host's stiffness. Against measured lattices, for 17 dopants in Si, Ge, diamond, GaAs, GaSb and two oxides, the median error in the strain over the dopants' density was 0.25 Å³, or 9%, with every sign right, which passed our check. In those oxides, Nb's in SrTiO₃ was 1% too large, and Sn's in In₂O₃ 37% too small. It has no layered host."}, {"for": ["6.25% of the Zn sites (1.5×10²¹ cm⁻³)", "12.5% of the Zn sites (3.1×10²¹ cm⁻³)"], "about": "r²SCAN in VASP 6.6.1 (our patched build): the stress of an ordered supercell, relaxed at the undoped lattice, over the host's stiffness. Against measured lattices, for 17 dopants in Si, Ge, diamond, GaAs, GaSb and two oxides, the median error in the strain over the dopants' density was 0.25 Å³, or 9%, with every sign right, which passed our check. In those oxides, Nb's in SrTiO₃ was 1% too large, and Sn's in In₂O₃ 37% too small. It has no layered host. "}], "members": [{"member": "3.12% of the Zn sites (7.7×10²⁰ cm⁻³)", "note": "It takes the site Zn 4a, beside 6 O. It lowers its site's symmetry to the point group 1. Another site or form lies close, and the other methods might prefer it. In TASK its free carriers couldn't be counted reliably. In r²SCAN and LAK its effect on the Fermi level is uncertain. In TASK a band edge isn't well defined.", "r²SCAN": 4.73}, {"member": "6.25% of the Zn sites (1.5×10²¹ cm⁻³)", "note": "It takes the site Zn 4a, beside 6 O. It lowers its site's symmetry to the point group 1. In HSE06, r²SCAN, TASK and LAK it has a moment. In r²SCAN, TASK and LAK its carriers are neither clearly free nor clearly bound. In HSE06, r²SCAN, TASK and LAK a band edge isn't well defined.", "r²SCAN": 3.62}, {"member": "12.5% of the Zn sites (3.1×10²¹ cm⁻³)", "note": "It takes the site Zn 4a, beside 6 O. It lowers its site's symmetry to the point group 1. In HSE06, r²SCAN, TASK and LAK it has a moment. In r²SCAN, TASK and LAK its carriers are neither clearly free nor clearly bound. In HSE06, r²SCAN, TASK and LAK a band edge isn't well defined.", "r²SCAN": 3.49}]}]}